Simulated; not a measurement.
{"material": "amorphous Ti₇₀Si₁₅Ge₉La₆ oxide", "family": "optical oxide films and glasses", "design": {"base": "Ti", "second": "Ge", "second_percent": 9, "third": "Si", "third_percent": 15, "fourth": "La", "fourth_percent": 6}, "nominal_atomic_percent": {"Ge": 3.03, "La": 2.02, "O": 66.33, "Si": 5.05, "Ti": 23.57}, "method": "One cell of this glass, which learned potentials quenched from the melt and DFT then relaxed. One cell's values scatter about the glass's. Springs kept the hot anions from pairing. So fast a quench leaves more disorder than a real glass has, and the composition may really crystallise or unmix. VASP then calculated the cells in r²SCAN+rVV10 at one k-point, without spin. A learned potential proposes how the ions follow a strain or a field, and directions in which it slides are pinned. That can leave one cell's modulus a fifth too high. The moduli are Voigt's averages, an upper bound. Neighbours are counted within 1.32 times the cation's usual distance to its three nearest anions, and their means are over the cations. The mean bond length averages each kind of bond's median. The formation energy is from the elements' crystals and molecules, with no correction. The electrons' responses are plain r²SCAN's. The spectrum is of independent electrons on a finer mesh, with the empty bands raised by HSE06's shift. Tauc's line is fitted where α is 30,000 to 200,000 per cm, and no gap is given where it ends well below the cells' lowest transitions. The index is at 633 nm, from ε∞ in a finite field, with that spectrum's dispersion.", "check_against_measurements": {"summary": "Against measurements on dense films and bulk glasses of oxides and oxynitrides, this method's mean error, and its root-mean-square error in a change, were: density 1% low and 5% (45 cases); Young's modulus 18% low and 21% (29 cases); index 1% high and 3% (34 cases); dielectric constant κ 3% low and 37% (76 cases); Tauc gap 13% low and 23% (31 cases, and 1 with no value). Over amorphous materials of all sorts, they were 1% high and 2% for 50 bond lengths, and 1% high and 13% for 53 coordination numbers. No formation energy or thermal conductivity was compared.", "properties": {"density": {"bar": "met", "least_change_taken_as_resolved": "12%"}, "Young's modulus": {"bar": "missed, with an error in a change of 21% (23% among films), against a bar of 11% and 64% for predicting no change", "least_change_taken_as_resolved": "26%"}, "refractive index": {"bar": "missed, with an error in a change of 4.1% among films, against a bar of 3.5% and 19% for predicting no change", "least_change_taken_as_resolved": "7%"}, "dielectric constant κ": {"bar": "missed, with an error in a change of 37% (45% among films), against a bar of 15% and 90% for predicting no change", "least_change_taken_as_resolved": "57%"}, "Tauc gap": {"bar": "missed, with an error in a change of 23%, against a bar of 9% and 39% for predicting no change", "least_change_taken_as_resolved": "26%"}, "mean bond length": {"bar": "missed, with an error in a change of 2.7% among films, against a bar of 2% and 22% for predicting no change", "least_change_taken_as_resolved": "4%"}, "mean coordination number": {"bar": "missed, with an error in a change of 13% (15% among films), against a bar of 10% and 69% for predicting no change", "least_change_taken_as_resolved": "17%"}}}, "atoms_in_the_cell": {"Ge": 3, "La": 2, "O": 65, "Si": 5, "Ti": 23}, "density_g_per_cm3": 3.828, "youngs_modulus_gpa": 82.411, "mean_coordination": 5.273, "mean_bond_length_angstrom": 1.932, "formation_energy_ev_per_atom": -3.123, "static_dielectric_constant": 19.122, "refractive_index": 2.163, "tauc_gap_ev": 4.254, "bulk_modulus_gpa": 75.846, "shear_modulus_gpa": 31.242, "electronic_dielectric_constant": 4.451, "hse06_gap_between_levels_at_gamma_ev": 4.311, "failures": [], "structure_from_the_learned_potential": {"cubic_cell_side_angstrom": 10.623, "positions_angstrom": {"Ge": [[1.75, 0.135, 3.812], [8.863, 9.916, 8.804], [0.76, 5.423, 2.535]], "La": [[3.582, 5.268, 9.277], [7.293, 3.584, 1.586]], "O": [[3.84, 2.925, 10.122], [4.585, 6.424, 4.274], [0.879, 3.206, 9.466], [5.062, 1.67, 1.632], [0.191, 0.928, 4.116], [9.207, 2.223, 1.979], [8.07, 2.476, 4.527], [0.396, 7.018, 1.82], [1.341, 9.156, 3.16], [2.981, 0.844, 2.777], [7.489, 5.899, 8.426], [9.595, 7.112, 9.886], [9.51, 10.184, 2.151], [0.354, 4.181, 1.453], [3.905, 5.465, 6.82], [3.343, 0.117, 0.169], [0.402, 9.741, 6.397], [3.099, 3.721, 1.912], [2.634, 7.848, 5.917], [2.408, 6.079, 2.809], [1.779, 4.252, 7.547], [7.995, 5.492, 0.665], [1.296, 5.879, 9.536], [8.896, 6.218, 6.021], [5.105, 8.899, 9.428], [1.453, 1.618, 0.914], [6.521, 3.258, 9.927], [6.142, 10.228, 6.246], [3.324, 7.071, 0.409], [5.393, 6.467, 9.788], [5.547, 7.601, 7.031], [2.03, 0.709, 8.697], [4.993, 3.639, 8.037], [5.882, 9.606, 1.21], [8.626, 10.483, 4.938], [7.993, 10.448, 10.241], [5.924, 7.011, 1.875], [9.775, 4.898, 8.225], [8.129, 8.441, 8.034], [8.965, 3.326, 10.123], [3.843, 10.052, 7.244], [8.871, 0.497, 7.58], [10.521, 9.487, 9.189], [0.225, 7.387, 7.656], [3.816, 8.83, 2.118], [0.438, 1.947, 6.645], [7.183, 7.988, 10.445], [3.383, 2.102, 6.671], [2.644, 10.556, 5.296], [10.577, 5.29, 4.087], [2.342, 8.622, 8.664], [9.659, 7.777, 4.133], [6.211, 4.379, 5.536], [7.824, 3.142, 7.205], [10.246, 0.996, 10.229], [5.068, 10.552, 4.125], [5.721, 2.084, 5.834], [6.747, 8.108, 4.284], [5.608, 4.648, 2.8], [3.482, 3.831, 4.652], [5.242, 1.039, 8.904], [7.272, 0.217, 2.811], [1.285, 8.911, 0.492], [8.039, 5.686, 3.568], [8.651, 7.98, 1.625]], "Si": [[0.671, 4.62, 8.691], [9.285, 6.214, 4.468], [5.197, 2.599, 9.257], [8.385, 6.976, 0.328], [7.109, 3.01, 5.723]], "Ti": [[7.759, 9.677, 1.205], [4.547, 0.533, 5.909], [1.802, 2.313, 7.66], [5.075, 7.907, 0.553], [4.223, 6.973, 5.973], [3.234, 2.122, 1.156], [9.985, 0.499, 6.14], [2.354, 7.888, 1.726], [10.431, 2.642, 0.431], [4.524, 3.717, 6.182], [2.133, 9.26, 6.854], [4.011, 10.315, 9.151], [1.189, 0.113, 10.29], [8.964, 1.058, 3.345], [6.861, 9.867, 4.654], [7.987, 4.062, 8.783], [4.746, 0.022, 2.309], [9.179, 6.743, 7.729], [10.235, 8.534, 2.643], [3.843, 4.792, 3.219], [6.329, 6.45, 3.493], [6.381, 7.524, 8.623], [0.805, 7.798, 9.391]]}}, "structure_relaxed_by_dft": {"cubic_cell_side_angstrom": 10.64, "positions_angstrom": {"Ge": [[1.759, 0.142, 3.811], [8.873, 9.936, 8.823], [0.773, 5.431, 2.546]], "La": [[3.589, 5.269, 9.31], [7.268, 3.538, 1.582]], "O": [[3.855, 2.925, 10.129], [4.61, 6.43, 4.294], [0.875, 3.203, 9.474], [5.071, 1.676, 1.622], [0.193, 0.929, 4.113], [9.221, 2.231, 1.977], [8.066, 2.469, 4.528], [0.408, 7.032, 1.831], [1.349, 9.176, 3.164], [2.991, 0.862, 2.776], [7.498, 5.903, 8.468], [9.611, 7.108, 9.923], [9.525, 10.192, 2.148], [0.393, 4.194, 1.443], [3.893, 5.463, 6.832], [3.347, 0.126, 0.151], [0.402, 9.767, 6.413], [3.129, 3.743, 1.893], [2.638, 7.85, 5.945], [2.425, 6.094, 2.829], [1.774, 4.243, 7.549], [7.981, 5.491, 0.702], [1.299, 5.889, 9.53], [8.915, 6.228, 6.047], [5.128, 8.924, 9.442], [1.457, 1.619, 0.91], [6.54, 3.245, 9.93], [6.147, 10.231, 6.244], [3.322, 7.085, 0.411], [5.39, 6.491, 9.806], [5.553, 7.605, 7.052], [2.017, 0.717, 8.707], [5.007, 3.653, 8.044], [5.894, 9.629, 1.216], [8.646, 10.499, 4.935], [7.996, 10.46, 10.262], [5.899, 7.05, 1.89], [9.79, 4.907, 8.234], [8.14, 8.451, 8.063], [8.99, 3.346, 10.148], [3.838, 10.071, 7.262], [8.879, 0.499, 7.589], [10.529, 9.501, 9.221], [0.212, 7.412, 7.688], [3.818, 8.873, 2.109], [0.43, 1.952, 6.64], [7.195, 7.996, 10.484], [3.392, 2.106, 6.684], [2.659, 10.57, 5.298], [10.598, 5.297, 4.099], [2.327, 8.666, 8.681], [9.694, 7.79, 4.151], [6.209, 4.378, 5.542], [7.834, 3.155, 7.215], [10.257, 0.997, 10.262], [5.09, 10.593, 4.124], [5.725, 2.085, 5.855], [6.763, 8.131, 4.277], [5.627, 4.674, 2.794], [3.508, 3.818, 4.635], [5.257, 1.042, 8.891], [7.294, 0.219, 2.805], [1.296, 8.926, 0.496], [8.052, 5.712, 3.6], [8.668, 7.982, 1.645]], "Si": [[0.669, 4.618, 8.697], [9.31, 6.227, 4.492], [5.211, 2.601, 9.254], [8.395, 6.967, 0.349], [7.116, 3.012, 5.729]], "Ti": [[7.77, 9.67, 1.205], [4.56, 0.528, 5.919], [1.803, 2.31, 7.66], [5.083, 7.928, 0.56], [4.228, 6.97, 5.993], [3.233, 2.131, 1.153], [9.999, 0.504, 6.149], [2.365, 7.906, 1.731], [10.441, 2.647, 0.434], [4.522, 3.716, 6.189], [2.135, 9.278, 6.863], [4.027, 10.331, 9.157], [1.197, 0.113, 10.304], [8.993, 1.049, 3.331], [6.881, 9.889, 4.647], [8.001, 4.068, 8.791], [4.758, 0.028, 2.309], [9.187, 6.751, 7.753], [10.257, 8.546, 2.654], [3.86, 4.803, 3.221], [6.348, 6.464, 3.501], [6.392, 7.543, 8.644], [0.797, 7.809, 9.42]]}}, "run_times": ["melt and quench on the learned potential PET-MAD-S 1.6, 6 runs (98 to 101 atoms): 3,969 to 5,266 s each on 4 vCPUs (AMD EPYC, Intel Xeon).", "r²SCAN+rVV10 relaxation in VASP, 6 runs (98 to 101 atoms): 517 to 8,146 s each on 16 vCPUs (AMD EPYC, Intel Xeon).", "r²SCAN response to a field in VASP, 4 runs (98 to 101 atoms): 1,509 to 2,086 s each on 16 vCPUs (AMD EPYC, Intel Xeon).", "r²SCAN+rVV10 force constants in VASP, 4 runs (98 to 101 atoms): 1,121 to 1,933 s each on 16 vCPUs (AMD EPYC, Intel Xeon).", "r²SCAN+rVV10 elastic constants in VASP, 6 runs (98 to 101 atoms): 2,602 to 4,792 s each on 16 vCPUs (AMD EPYC, Intel Xeon).", "HSE06 levels in VASP, 4 runs (98 to 101 atoms): 204 to 442 s each on 16 vCPUs (AMD EPYC, Intel Xeon).", "r²SCAN optical spectrum in VASP, 4 runs (98 to 101 atoms): 623 to 1,126 s each on 16 vCPUs (AMD EPYC, Intel Xeon)."]}